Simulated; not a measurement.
{"formula": "NaPO3NH3", "space_group": "P6_3", "property": "elastic stiffness", "method": {"name": "r²SCAN, from the stresses under strains of about 1% with the atoms relaxed, at 0 K", "program": "dft", "known_error": "In our tests of r²SCAN on semiconductors and insulators without moments, the bulk modulus was typically 6% from the measured one (167 crystals), and the shear modulus 4%, mostly too high (57)."}, "notes": ["The constants are the independent ones, in Voigt's notation, with x along a and y in the plane of a and b.", "The first three moduli are a polycrystal's, as Hill's means of Reuss's and Voigt's bounds, and they give the sound speeds and the Debye temperature. The hydrostatic bulk modulus is a single crystal's, in the limit of zero pressure. The minimum conductivity is Cahill's estimate of what vibrations alone would carry in the same solid fully disordered, at high temperature, and isn't the crystal's.", "An elastically stable crystal can still have unstable vibrations.", "The remaining notes are on the crystal's structure and ground state.", "The gap in r²SCAN is typically 20 to 30% too narrow, by our tests."], "structure": {"cell": {"a": 5.743, "c": 5.995}, "sites": [["Na", "2a", 0, 0, 0], ["P", "2b", "1/3", "2/3", 0.1901], ["O", "6c", 0.1495, 0.3739, 0.2485], ["N", "2b", "1/3", "2/3", 0.8923], ["H", "6c", 0.1549, 0.6473, 0.8314]], "relaxed_in": "r²SCAN", "starting_structure": "a calculated one from the Materials Project"}, "values": {"bulk_modulus_GPa": 44.1, "shear_modulus_GPa": 29.7, "young_modulus_GPa": 72.7, "poisson_ratio": 0.23, "elastically_stable": true, "elastic_constants_GPa": {"C11": 104, "C12": 34.6, "C13": 26.5, "C33": 47.4, "C44": 32.0}, "density_g_per_cm3": 2.31, "hydrostatic_bulk_modulus_GPa": 40.5, "bulk_modulus_bounds_GPa": [40.5, 47.8], "shear_modulus_bounds_GPa": [28.4, 30.9], "universal_anisotropy_index": 0.61, "bulk_over_shear_modulus": 1.49, "young_moduli_along_x_y_z_GPa": [84.5, 84.5, 37.2], "linear_compressibilities_along_x_y_z_per_TPa": [4.06, 4.06, 16.6], "longitudinal_sound_speed_km_per_s": 6.02, "transverse_sound_speed_km_per_s": 3.58, "mean_sound_speed_km_per_s": 3.97, "debye_temperature_K": 558, "minimum_lattice_thermal_conductivity_W_per_m_K": 1.6}, "ground_state": {"method": "r²SCAN", "program": "dft", "energy_above_hull_meV_per_atom": 0, "magnetic_order": "none"}, "run_times": {"this_property": ["r²SCAN relaxation in a fixed cell for the elastic constants, 5 runs (18 atoms, 5×5×5 k-mesh): from 8 s to 24 s (both of those: 6 steps) on 16 vCPUs (AMD EPYC), summing to 74 s."]}}